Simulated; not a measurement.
{"material": "amorphous SiO₂/largely crystalline HfO₂ with an oxide layer of 75% Pr and 25% Sc", "family": "dipole layers between amorphous silica and largely crystalline hafnia", "design": {"dopant": "Pr", "codopant": "Sc", "share": 25}, "added_cations_1e14_per_cm2": {"Pr": 5.44, "Sc": 1.81}, "method": "Learned potentials made this structure. NEP89 quenched the two films, and PET-MAD relaxed them, and then, with every mass set to 25 u, melted the middle of the stack at 5000 K, held it at 3200 K for 4.5 ps, cooled it to 1400 K in 9 ps and then to 100 K, and relaxed it. r²SCAN in our DFT code at 500 eV (PAW, Γ point, dipole correction) then relaxed it for up to 12 steps, towards 0.12 eV/Å. Atoms tagged 0 stayed where the potentials put them, and those tagged 2 moved as one body. The undoped stacks' and crystalline oxides' values were calculated beforehand in our DFT code, with the same PAW files. A threshold shift is the vacuum step of a blank, which is the same stack with a layer of HfO₂, less this stack's. The learned potential is poor for open 4f shells, so it melted La in place of Pr, and only the DFT relaxation tells the two apart. There Pr is trivalent, with its 4f electrons held in the core, so their levels are left out of the gap.", "check_against_measurements": "This method missed its check: for six elements, differences between mean shifts were 0.32 V off, where 0.25 was allowed and predicting no change gives 0.44. That supports a large change's direction, and not its size. The other quantities are unchecked. No measured shift was compared for Pr. Measured with Sc alone, in other stacks: −0.05 V for a whole film of its oxide, with fixed charge taken out (Adachi et al., ECS Transactions 11(4), 157, 2007).", "limits": "There is no silicon channel, gate metal or fixed charge, and the layer was put at the interface by hand. The potentials have no explicit long-range electrostatics. PET-MAD's energies favour large dipoles more than r²SCAN's do, so it probably exaggerates differences between layers. The slab's free faces can set its gap. The melt's height is fixed by an assumed volume for each oxide, which the added thickness mostly repeats.", "note": "This is one small glass. Its step scatters from glass to glass by 0.6 to 1.2 V, depending on the layer, so only the mean of many is a prediction. A state's shares are as our DFT code divides it among the atoms, and another division would give other shares.", "caution": "Some of these results are doubtful; see the notes after them.", "zero_of_the_shifts": "The blank only adds HfO₂ to HfO₂, which should shift nothing, yet its vacuum step lies 0.26 ± 0.05 V from that of the stack with no layer, for an unknown cause. So the zero of these shifts is unsure by about that much, and those from the blank were mostly more negative than the measured ones.", "threshold_shift_of_all_cells_V": {"mean": -0.651, "standard_error": 0.072, "cells": 128, "mean_from_the_stack_with_no_layer": -0.387}, "r2SCAN": {"vacuum_step_hafnia_less_silica_eV": 0.159, "slab_gap_eV": 3.822, "highest_filled_state_shares": {"O": 0.95, "Si": 0.0, "Hf": 0.05, "Pr": 0.0, "Sc": 0.0}, "lowest_empty_state_shares": {"O": 0.61, "Si": 0.1, "Hf": 0.05, "Pr": 0.2, "Sc": 0.04}, "threshold_shift_V": -1.541, "largest_force_left_eV_per_angstrom": 0.087, "dopants": {"Pr": {"effective_coordination_number": 4.94, "oxygen_bond_angstrom": 2.393, "share_of_its_oxygens_on_Si": 0.17, "share_of_its_oxygens_on_Hf": 0.74}, "Sc": {"effective_coordination_number": 4.52, "oxygen_bond_angstrom": 2.052, "share_of_its_oxygens_on_Si": 0.44, "share_of_its_oxygens_on_Hf": 0.67}}, "Si_O_Si_bridges": 45, "oxygens_on_one_Si": 6, "O_O_bonds": 0}, "structure_from_the_learned_potentials": {"cell_angstrom": [10.5, 10.5, 29.0], "elements": "O O O O O O O O Si O Si O O O Si O Si O O Si O Si O O Si Si Si O O O Si O O O Si O Si O O O Si O O O O O O O O Si Si Si Si O Si O O O O Si O O Si O Si O Si O O O Si Si Hf O O Hf Hf O O O O Hf O O O O O Hf O Hf O O O O Hf O O Hf O Hf O Hf O O O O O O Hf O O O O Hf Hf Hf O Hf O O Hf O O O Hf O Hf O O O Hf Hf O O Hf O Hf O O O Hf O Hf O Pr O Pr O Sc O Pr Pr Sc O O O O O O O O Pr Pr O", "tags": "00101010110110110010100000011110010101010110100010100010111100111010101121212222121221211112112121121212221122221211212211212212212211211112121111111111111111111111", "positions_angstrom": [[5.346, 7.885, 5.393], [6.791, 5.822, 5.794], [8.512, 10.192, 10.144], [0.037, 2.566, 6.609], [6.376, 6.316, 11.97], [3.437, 4.273, 8.028], [4.859, 1.42, 15.453], [1.665, 0.792, 5.641], [3.636, 9.134, 11.112], [7.541, 2.117, 10.039], [1.586, 2.216, 6.403], [7.424, 5.111, 9.944], [2.2, 8.449, 11.5], [2.336, 8.826, 7.139], [8.393, 1.011, 9.194], [1.615, 3.209, 9.799], [7.77, 0.373, 6.242], [4.191, 5.452, 5.769], [6.91, 3.599, 12.086], [1.474, 7.513, 7.616], [5.67, 1.266, 11.581], [8.383, 5.905, 6.063], [7.542, 0.557, 7.837], [5.347, 9.317, 7.589], [9.937, 8.491, 5.853], [5.214, 8.133, 8.704], [2.143, 9.734, 5.778], [8.787, 5.383, 12.336], [4.873, 8.529, 11.997], [3.933, 8.614, 9.598], [0.256, 3.092, 13.083], [5.153, 6.782, 7.788], [8.458, 3.424, 7.928], [1.404, 2.18, 13.78], [2.932, 2.97, 8.843], [3.399, 0.229, 11.249], [5.375, 6.476, 6.191], [9.982, 1.286, 16.631], [8.534, 5.994, 7.688], [2.925, 5.953, 11.39], [9.028, 3.075, 6.43], [8.002, 0.975, 12.412], [9.865, 4.416, 9.668], [8.937, 9.77, 5.942], [0.334, 6.775, 11.326], [9.098, 7.178, 5.316], [3.725, 9.862, 5.337], [1.899, 6.135, 6.836], [9.912, 1.677, 9.193], [8.52, 4.809, 8.798], [6.287, 7.898, 11.474], [2.922, 4.879, 6.597], [5.168, 9.394, 5.961], [10.449, 7.977, 7.307], [8.52, 10.025, 11.765], [0.84, 8.941, 5.074], [6.366, 7.953, 9.842], [10.257, 2.607, 11.609], [2.314, 4.235, 15.421], [0.035, 2.956, 10.027], [6.382, 10.398, 5.528], [2.355, 1.893, 7.789], [1.865, 6.959, 10.768], [4.063, 2.428, 9.856], [7.072, 2.035, 11.58], [8.192, 1.866, 5.733], [4.144, 1.686, 11.301], [2.261, 3.598, 5.805], [1.691, 7.162, 9.175], [8.988, 4.465, 5.578], [10.32, 5.892, 12.566], [7.39, 5.086, 11.566], [3.851, 2.402, 23.501], [0.073, 4.345, 16.777], [2.562, 4.156, 23.871], [7.352, 5.888, 19.647], [1.186, 4.154, 22.401], [0.064, 9.405, 22.105], [7.843, 5.898, 21.911], [7.838, 9.399, 21.91], [3.711, 2.552, 12.589], [3.848, 9.402, 23.502], [6.477, 4.143, 20.287], [5.317, 5.903, 22.103], [5.002, 7.652, 23.922], [4.013, 9.488, 16.797], [2.59, 9.403, 21.919], [7.508, 2.521, 19.643], [8.898, 7.192, 19.37], [0.051, 3.949, 18.809], [6.63, 9.915, 17.31], [7.808, 7.651, 23.863], [6.703, 0.811, 20.295], [1.446, 0.647, 20.173], [1.185, 7.655, 22.403], [1.333, 2.45, 18.156], [2.557, 0.653, 23.873], [2.838, 9.362, 19.818], [6.579, 5.967, 17.772], [3.854, 5.902, 23.499], [1.536, 9.399, 18.11], [6.437, 4.154, 22.396], [3.832, 2.344, 17.832], [10.248, 7.655, 23.926], [5.004, 4.153, 23.924], [2.56, 7.656, 23.874], [1.296, 7.801, 20.269], [5.037, 5.484, 15.085], [9.096, 9.402, 23.494], [2.594, 5.906, 21.918], [0.066, 2.405, 22.105], [5.312, 9.405, 22.106], [3.853, 4.176, 19.665], [9.098, 2.404, 23.495], [5.023, 0.732, 17.319], [2.13, 9.416, 16.002], [5.0, 0.654, 23.926], [2.915, 2.362, 19.623], [7.806, 0.655, 23.859], [10.247, 0.654, 23.923], [1.774, 5.837, 16.539], [3.994, 0.43, 19.381], [7.809, 4.156, 23.872], [8.668, 4.382, 19.05], [6.43, 0.654, 22.394], [7.84, 2.412, 21.911], [0.205, 0.696, 18.462], [0.069, 5.906, 22.11], [10.251, 4.152, 23.925], [1.369, 3.994, 20.307], [1.183, 0.654, 22.401], [9.098, 5.902, 23.497], [0.218, 9.32, 15.208], [7.481, 8.79, 12.099], [6.432, 7.654, 22.393], [1.12, 5.842, 18.613], [2.878, 5.904, 19.742], [6.406, 7.518, 20.31], [2.595, 9.78, 14.017], [2.592, 2.4, 21.919], [0.073, 7.787, 18.631], [5.314, 2.405, 22.105], [0.784, 2.602, 15.809], [3.813, 7.676, 19.565], [7.416, 9.332, 19.478], [10.368, 6.814, 13.883], [5.036, 4.095, 17.184], [0.832, 4.618, 12.764], [3.237, 1.177, 14.269], [6.529, 2.25, 17.921], [8.549, 9.934, 15.862], [8.8, 6.006, 15.681], [0.803, 8.763, 13.404], [9.791, 3.242, 14.374], [7.625, 7.811, 15.594], [2.126, 1.014, 15.973], [3.464, 5.866, 17.619], [9.906, 9.693, 12.459], [9.47, 1.965, 19.35], [2.527, 7.406, 15.54], [10.494, 7.063, 16.749], [5.245, 7.491, 16.419], [3.589, 4.886, 13.425], [9.463, 9.568, 18.211]]}, "structure_after_r2SCAN": {"cell_angstrom": [10.5, 10.5, 29.0], "elements": "O O O O O O O O Si O Si O O O Si O Si O O Si O Si O O Si Si Si O O O Si O O O Si O Si O O O Si O O O O O O O O Si Si Si Si O Si O O O O Si O O Si O Si O Si O O O Si Si Hf O O Hf Hf O O O O Hf O O O O O Hf O Hf O O O O Hf O O Hf O Hf O Hf O O O O O O Hf O O O O Hf Hf Hf O Hf O O Hf O O O Hf O Hf O O O Hf Hf O O Hf O Hf O O O Hf O Hf O Pr O Pr O Sc O Pr Pr Sc O O O O O O O O Pr Pr O", "tags": "00101010110110110010100000011110010101010110100010100010111100111010101121212222121221211112112121121212221122221211212211212212212211211112121111111111111111111111", "positions_angstrom": [[5.346, 7.885, 5.393], [6.791, 5.822, 5.794], [8.481, 10.176, 10.103], [0.037, 2.566, 6.609], [6.269, 6.311, 11.89], [3.437, 4.273, 8.028], [4.479, 1.494, 15.274], [1.665, 0.792, 5.641], [3.598, 9.129, 11.063], [7.512, 2.092, 10.031], [1.586, 2.216, 6.403], [7.35, 5.06, 9.868], [2.172, 8.464, 11.458], [2.336, 8.826, 7.139], [8.38, 1.005, 9.186], [1.602, 3.184, 9.784], [7.77, 0.373, 6.242], [4.191, 5.452, 5.769], [6.837, 3.582, 12.04], [1.474, 7.513, 7.616], [5.624, 1.26, 11.598], [8.383, 5.905, 6.063], [7.542, 0.557, 7.837], [5.347, 9.317, 7.589], [9.937, 8.491, 5.853], [5.214, 8.133, 8.704], [2.143, 9.734, 5.778], [8.65, 5.418, 12.187], [4.847, 8.574, 11.96], [3.908, 8.575, 9.562], [0.023, 3.144, 12.916], [5.153, 6.782, 7.788], [8.458, 3.424, 7.928], [1.202, 2.337, 13.646], [2.932, 2.97, 8.843], [3.366, 0.224, 11.142], [5.375, 6.476, 6.191], [9.523, 1.416, 16.327], [8.534, 5.994, 7.688], [2.798, 5.946, 11.356], [9.028, 3.075, 6.43], [7.962, 0.927, 12.394], [9.888, 4.447, 9.617], [8.937, 9.77, 5.942], [0.25, 6.895, 11.393], [9.098, 7.178, 5.316], [3.725, 9.862, 5.337], [1.899, 6.135, 6.836], [9.894, 1.668, 9.102], [8.52, 4.809, 8.798], [6.252, 7.909, 11.458], [2.922, 4.879, 6.597], [5.168, 9.394, 5.961], [10.449, 7.977, 7.307], [8.515, 9.99, 11.72], [0.84, 8.941, 5.074], [6.368, 7.982, 9.826], [10.098, 2.576, 11.468], [1.866, 4.399, 15.319], [0.008, 2.949, 9.938], [6.382, 10.398, 5.528], [2.355, 1.893, 7.789], [1.77, 6.998, 10.774], [4.093, 2.421, 9.802], [7.036, 2.007, 11.572], [8.192, 1.866, 5.733], [4.114, 1.668, 11.245], [2.261, 3.598, 5.805], [1.609, 7.162, 9.175], [8.988, 4.465, 5.578], [10.143, 5.92, 12.522], [7.252, 5.066, 11.484], [3.206, 2.614, 23.206], [-0.508, 4.497, 16.487], [1.916, 4.367, 23.576], [6.796, 6.116, 19.413], [0.54, 4.366, 22.106], [-0.582, 9.616, 21.81], [7.198, 6.109, 21.616], [7.192, 9.611, 21.615], [3.559, 2.546, 12.462], [3.202, 9.614, 23.207], [5.86, 4.369, 19.974], [4.671, 6.115, 21.808], [4.356, 7.864, 23.627], [3.562, 9.608, 16.79], [1.944, 9.614, 21.624], [6.934, 2.746, 19.382], [8.338, 7.427, 19.188], [-0.531, 4.14, 18.518], [6.2, 10.122, 17.072], [7.162, 7.863, 23.568], [6.095, 1.026, 19.971], [0.831, 0.857, 19.898], [0.539, 7.867, 22.108], [0.782, 2.638, 17.869], [1.911, 0.864, 23.578], [2.282, 9.56, 19.57], [6.112, 6.157, 17.472], [3.208, 6.114, 23.204], [0.97, 9.561, 17.888], [5.791, 4.366, 22.101], [3.301, 2.494, 17.599], [9.603, 7.867, 23.631], [4.358, 4.365, 23.629], [1.914, 7.867, 23.579], [0.713, 7.959, 19.992], [4.604, 5.589, 14.932], [8.451, 9.614, 23.199], [1.948, 6.118, 21.623], [-0.58, 2.617, 21.81], [4.667, 9.616, 21.811], [3.218, 4.41, 19.336], [8.452, 2.615, 23.2], [4.583, 0.944, 17.165], [1.736, 9.629, 15.923], [4.354, 0.866, 23.631], [2.339, 2.551, 19.361], [7.161, 0.867, 23.564], [9.601, 0.865, 23.628], [1.176, 6.069, 16.228], [3.399, 0.668, 19.241], [7.164, 4.368, 23.577], [8.122, 4.607, 18.858], [5.784, 0.866, 22.099], [7.194, 2.623, 21.616], [-0.368, 0.888, 18.207], [-0.577, 6.117, 21.815], [9.605, 4.364, 23.63], [0.749, 4.216, 20.02], [0.537, 0.866, 22.106], [8.452, 6.113, 23.202], [-0.136, 9.466, 15.045], [7.465, 8.766, 12.081], [5.786, 7.866, 22.098], [0.519, 6.035, 18.295], [2.239, 6.146, 19.472], [5.808, 7.741, 19.993], [2.354, 9.861, 13.922], [1.946, 2.612, 21.624], [-0.513, 7.961, 18.377], [4.668, 2.616, 21.81], [0.393, 2.74, 15.641], [3.23, 7.87, 19.417], [6.925, 9.539, 19.236], [10.104, 6.69, 13.92], [4.417, 4.375, 17.079], [0.649, 4.64, 12.579], [2.914, 1.232, 14.104], [5.99, 2.535, 17.644], [8.134, 9.996, 15.632], [8.199, 6.042, 15.49], [0.687, 8.67, 13.448], [9.469, 3.299, 14.11], [7.052, 7.945, 15.25], [1.732, 1.145, 15.81], [2.854, 6.21, 17.336], [9.923, 9.638, 12.304], [8.879, 2.169, 19.019], [1.909, 7.624, 15.184], [9.807, 7.232, 16.516], [4.845, 7.68, 16.134], [3.199, 4.771, 13.335], [8.918, 9.752, 17.962]]}, "notes_on_the_results": {"known_limit": "Where our DFT code holds a lanthanide's 4f shell in the core, it uses pslibrary's PAW files with an added f projector. That projector was set by agreement with VASP, so a repeat in VASP isn't wholly independent. "}, "run_times": ["melt and quench of 2 cells with the learned potential PET-MAD, 64 runs (164 atoms): 2,229 to 6,141 s each on 4 vCPUs (AMD EPYC, Intel Xeon).", "r²SCAN relaxation in our DFT code, 128 runs (164 atoms): 141 to 1,591 s each on 16 vCPUs (AMD EPYC, Intel Xeon).", "HSE06 single point in our DFT code, 4 runs (164 atoms): 401 to 1,098 s each on 16 vCPUs (AMD EPYC, Intel Xeon)."]}